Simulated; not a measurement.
{"formula": "La2IrAu3Ge4", "space_group": "P4mm", "property": "optical response and colour of a metal", "method": {"name": "r²SCAN", "program": "dft", "known_error": "In our tests on 21 metals, its reflectance near 633 nm missed the measured one by 4 percentage points in the median, but by 19 to 28 in copper, TiN and AuAl₂, and in an earlier test by 38 in VN."}, "notes": ["The spectrum is that of independent particles, without local fields or spin–orbit coupling. The free electrons' damping isn't calculated, but taken as 0.1 eV. The transitions between bands are smeared by 0.1 eV, and their lifetimes, which would smooth peaks and dips, are left out.", "A reflectance is a flat surface's at normal incidence, and the colour is that of its mirror reflection in daylight. They and ε are means over polarisations. The film is free-standing and has that mean ε, and the sunlight is AM1.5G. The sphere is far smaller than the wavelength, and a value for a range is a mean over photon energy.", "r²SCAN puts the filled d bands of Au too high, so any transitions from them begin too low, in a true metal by some tenths of an eV. r²SCAN misplaces the f levels of La, so the transitions from or to them are unreliable.", "The lowest plasmon is taken as the first energy at which ε₁ rises through zero with an ε₂ under 2, or under 5 if that zero is sharp. The strongest peak of energy loss can lie far higher. Over 8 eV ε₁ often grazes zero, so the plasmon can be many eV wide, and another zero could have counted. Its energy hasn't been tested against measurement."], "values": {"unscreened_plasma_energy_of_free_electrons_eV": 4.37, "least_unscreened_plasma_energy_over_polarisations_eV": 3.41, "polarisation_of_plasmon_and_onset": "across c", "lowest_plasmon_eV": 13.43, "interband_onset_eV": null, "reflectance_percent": {"450 nm": 45, "550 nm": 48, "633 nm": 47, "650 nm": 49}, "permittivity_at_633_nm": {"ε1": 0.97, "ε2": 14}, "interband_ε2": {"0.5 eV": 66, "0.75 eV": 42, "1 eV": 21, "1.25 eV": 18, "1.5 eV": 19, "2 eV": 14, "3 eV": 11, "5 eV": 8.3}, "colour_CIELAB": {"L*": 75, "a*": -1, "b*": 3, "C*": 3}, "sunlight_absorbed_by_an_opaque_piece_percent": 45, "daylight_through_a_10_nm_film_percent": 29, "width_of_hyperbolic_range_eV": 0.0, "absorption_of_a_small_sphere_in_water_um2_per_um3": {"400 to 700 nm": 17, "700 to 1350 nm": 7.1}, "mean_interband_ε2_from_800_to_2500_nm": 30}, "structure": {"cell": {"a": 4.461, "c": 10.261}, "sites": [["La", "1a", 0, 0, 0], ["La", "1b", 0.5, 0.5, 0.4898], ["Ir", "1a", 0, 0, 0.3552], ["Au", "1b", 0.5, 0.5, 0.117], ["Au", "2c", 0.5, 0, 0.7392], ["Ge", "1a", 0, 0, 0.5909], ["Ge", "1b", 0.5, 0.5, 0.8729], ["Ge", "2c", 0.5, 0, 0.2501]], "relaxed_in": "r²SCAN", "starting_structure": "a guess, made by putting other elements into another crystal's structure, and relaxing or resizing it with learned potentials"}, "ground_state": {"method": "r²SCAN", "program": "dft", "energy_above_hull_meV_per_atom": 0, "magnetic_order": "none"}, "notes_on_the_results": {"notes": ["The free electrons' plasma energy is 4.37 eV (4.8 across c and 3.4 along c). The plasmon is given for light polarised across c, where the crystal conducts best. That polarisation's ε₁ first rises through zero at 1.35 eV, but with an ε₂ of 18 that is too damped to count as a plasmon. The lowest zero that is sharp, or has little loss, is the plasmon at 13.43 eV.", "For light polarised across c, the ε₂ of the transitions between bands is already over 1 at 0.3 eV, the lowest energy that is looked at, so no onset is given. A clear window, in which it stays under 1 just above the plasmon, is looked for only where the plasmon lies under 5 eV.", "At 633 nm, depending on the polarisation, it reflects 48% across c and 45% along c, a contrast of 4 points by the unrounded values.", "The absorption of a small sphere of it in water has no strong, clear peak between 0.5 and 5 eV, but rises to 53 μm² per μm³ by 5 eV. The sphere's plasmon needs ε₁ near −3.5 and a small ε₂.", "From 4.65 eV to 5.90 eV, ε₁ is negative for one polarisation and positive for another, and that is the widest of several such stretches. But to count as hyperbolic it has to be larger in size than ε₂ in both, and no such range is 0.05 eV wide. Within that stretch it comes nearest at 5.22 eV, where ε is −0.83 + 8.2i across c and 0.85 + 8.5i along c."]}, "run_times": {"this_property": ["r²SCAN single point with independent-particle optics (10 atoms, 294 k-points, 147-point k-mesh for the optics, 166 bands, k·p interpolation between the k-points): 88 s on 4 vCPUs (AMD EPYC)."]}}